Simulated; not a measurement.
{"formula": "MnCu4Zn", "space_group": "C2/m", "property": "magnetic ground state among collinear orders", "method": {"name": "r²SCAN", "program": "dft", "known_error": "On metals of V to Ni other than oxides and halides in our tests, it told rightly whether a magnet has a net moment or is an antiferromagnet in 82 of 96, made strong magnets' net moments 14% too large on average, and gave moments to 13 of 22 that have no magnetic order. Its competing phases and elements may have used any of our builds. Put on one zero, their energies agreed within 0.13 meV per atom in nine of ten, but about one magnetic run in fifty ended in another state."}, "notes": ["The moments are spins alone, and a site's is that within a sphere whose radius is about 0.4 of its atom's shortest bond.", "A label such as Cu1 counts that element's sites, in the structure's order.", "Plain r²SCAN's moments in the antiferromagnetic metals that we tested were about right where the measured ones are large, but 1 to 2 μB too high where those are about 2 μB or less. Plain r²SCAN also gives moments, small or large, to many metals that have no magnetic order."], "caution": "Some of these results are doubtful; see the notes after them.", "values": {"magnetic_order": "antiferromagnetic", "kind_of_order_is_decided_in_this_method": true, "net_moment_μB_per_formula_unit": 0.0, "site_moments_μB": {"Mn": [3.8, -3.8], "Cu1": [0.06, -0.06]}, "list_of_orders": [{"order": "the ground state's order (spins opposed in all of the Mn–Mn pairs at 4.38 Å, none at 4.40 Å and none at 4.53 Å)", "energy_meV_per_magnetic_atom": -23}, {"order": "parallel spins", "energy_meV_per_magnetic_atom": 0}, {"order": "spins opposed in none of the Mn–Mn pairs at 4.38 Å, all at 4.40 Å and half at 4.53 Å", "energy_meV_per_magnetic_atom": 13.7}, {"order": "spins opposed in half of the Mn–Mn pairs at 4.38 Å, all at 4.40 Å and half at 4.53 Å", "energy_meV_per_magnetic_atom": 45}]}, "structure": {"cell": {"a": 4.427, "b": 7.879, "c": 4.396, "beta": 105.71}, "sites": [["Mn", "2a", 0, 0, 0], ["Cu", "4g", 0, 0.3322, 0], ["Cu", "4h", 0, 0.1704, 0.5], ["Zn", "2d", 0, 0.5, 0.5]], "relaxed_in": "r²SCAN", "starting_structure": "a calculated one from the Alexandria database"}, "ground_state": {"method": "r²SCAN", "program": "dft", "energy_above_hull_meV_per_atom": 33}, "notes_on_the_results": {"notes": ["By their coarse meshes of k-points, the list's energies can be several meV off.", "Spins are opposed in all of the Mn–Mn pairs at 4.40 Å and in none at 4.43 Å. The spins form alternating (001) layers, 4.2 Å apart.", "This is the lowest state found from seven collinear starts. The list's distances and energies, per Mn, are from rougher runs with fewer k-points, on the structure relaxed from parallel spins. With the two compared states relaxed and with the full k-points, this state lies 24 meV per Mn below parallel spins. The list leaves out further states, from +53 up."]}}